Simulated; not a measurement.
{"formula": "VAgAu4", "space_group": "Pmmm", "property": "magnetocrystalline anisotropy and orbital moments", "method": {"name": "r²SCAN with spin–orbit coupling, in the projected form, by second variation, summed by tetrahedra", "program": "dft", "known_error": "On 20 ferromagnetic metals in our tests, given their measured structures and orders, it had the measured easy direction for 16 and the anisotropy constant within a factor of two for 10, but another order can reverse its sign. r²SCAN has no unique form for spins that can tilt. On 60 random magnets with small cells, in the DFT code but with smearing, older PAW data and coarser k-meshes, the spin–orbit part in its multicollinear form, which we trust less, differed from the projected form's by a median of 21%, and had the other sign for 6. In the projected form, second variation came within 10% of self-consistent runs for 56 of the 58 of those that had both."}, "notes": ["The anisotropy is for 0 K, and includes the dipolar energy. We haven't tested the orbital moments against measurements.", "The remaining notes are on the crystal's structure and ground state.", "r²SCAN can give a metal moments that are too large, or that the real one lacks, and can choose the wrong order."], "caution": "Some of these results are doubtful; see the notes after them.", "structure": {"cell": {"a": 3.06, "b": 3.779, "c": 8.878}, "sites": [["V", "1a", 0, 0, 0], ["Ag", "1h", 0.5, 0.5, 0.5], ["Au", "2q", 0, 0, 0.3299], ["Au", "2t", 0.5, 0.5, 0.1581]], "relaxed_in": "r²SCAN", "starting_structure": "a calculated one from the Alexandria database"}, "values": {"anisotropy_constant_MJ_per_m3": 0.18, "anisotropy_energy_meV_per_magnetic_atom": 0.12, "easy_axis": "c", "hard_axis": "a", "direction_is_clear_of_the_k_point_error": true, "orbital_moments_μB": {"spins along c": {"V": 0.035}, "spins along b": {"V": 0.005}}}, "ground_state": {"method": "r²SCAN", "program": "dft", "energy_above_hull_meV_per_atom": 30, "magnetic_order": "antiferromagnetic"}, "notes_on_the_results": {"notes": ["In the calculated order, spins are opposed in all of the V–V pairs at 3.06 Å and in all at 3.78 Å. The real crystal's pattern can be another.", "Spin–orbit coupling is added to the collinear state by second variation. In r²SCAN the spin moments within atomic spheres are V ±2.34 μB.", "The easiest direction is c. Spins along b cost 0.116 meV per magnetic atom more, and along a, the hardest, 1.799. The barrier between the first two is K = 0.181 MJ/m³, to within about 0.041 from the k-points and how they are summed.", "In meV per magnetic atom, the energy along b less that along c is made of +0.156 from spin–orbit coupling in second variation with smearing, −0.050 from removing the smearing and +0.010 from the dipolar fields between the atoms (without a sample's shape). Half the change in each element's spin–orbit energy is V −0.180, Ag −0.017, Au +0.378. That splits what two elements cause together equally between them, and would add up to the first part if second order were exact.", "Orbital moments are means over a site's atoms, projected on orthogonalised (Löwdin) atomic orbitals, in second variation, and positive where parallel to the atom's spin.", "The elements' parts nearly cancel, so second variation may be far off a self-consistent result.", "The dipolar part is summed over the spin density of the run without spin–orbit coupling. It leaves out each atom's field on itself, taking an atom to be all the points that lie nearest to it. With touching spheres as the atoms, it would be +0.011 meV per magnetic atom, in place of +0.010.", "In its projected form, r²SCAN sees the spin density only along the direction that is being tested, so a tilt of the spins away from that direction has no exchange field.", "The finest k-mesh has 5,832 points. The directions' energies are summed on it by tetrahedra, which have no smearing but converge more slowly with the k-mesh. The density, the spin and orbital moments and the elements' shares have a Gaussian smearing of 0.1 eV. The PAW data and the cutoff, of 462 eV, are the defaults of the DFT code."]}, "run_times": {"this_property": ["r²SCAN single point (12 atoms, 216 k-points, spin-polarised): 54 s on 8 vCPUs (Intel Xeon).", "NumPy and SciPy, dipolar sum over the spin density: 9 s on 8 vCPUs (Intel Xeon).", "r²SCAN single point with force-theorem magnetic anisotropy, continued from the converged state, 2 runs (12 atoms, 216 k-points, spin-polarised): 9.6 min (1,728-point k-mesh for the non-self-consistent bands) and 18 min (5,832-point k-mesh for the non-self-consistent bands) on 8 vCPUs (Intel Xeon).", "Together these used 3.9 vCPU-hours."]}}